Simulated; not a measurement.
{"formula": "AgBi3O2(PO4)2", "space_group": "P1", "property": "point defect", "of": {"defect": "Sn on Bi's site", "site": ["Bi", "1a", 0.18, 0.5857, 0.072]}, "method": {"name": "DD-RSH-CAM supercell at one k-point, with the atoms held where r²SCAN left them after a search in PBEsol, and corrected for its size", "program": "VASP 6.6.1, with our DFT code for the band gap and the permittivities, and pydefect 0.10.1 for the correction", "known_error": "Seventeen donors' levels were 0.19 eV from measured ones on average, but the six deeper than 0.1 eV were 0.4 off and the worst 1.7."}, "notes": ["VASP then ran DD-RSH-CAM on four of the defect's structures and on the perfect cell, with the atoms held. Those are the states that were stable in r²SCAN or might become so, and the hybrid hasn't tested any other charge. The valence-band top is the perfect cell's highest level, moved by r²SCAN's step from its k-point to the true top, and the gap of 5.1 eV is DD-RSH-CAM's by our DFT code. These values leave out spin–orbit coupling, which narrows the ground state's gap by 0.46 eV. DD-RSH-CAM's share of exact exchange falls from 100% at short range to 23% at long range, which is the inverse of the crystal's electronic permittivity, and is half way between at 0.4 Å.", "Only the nearest neighbours are listed, so longer bonds may be left out.", "In our tests on nine oxides of Zn, Cd or main-group metals, DD-RSH-CAM's gap was always wider than the measured one, by 0.7 eV on average. So this gap may be too wide, and levels may lie nearer one edge or both than is given.", "The remaining notes are on the crystal's structure and ground state.", "r²SCAN puts Cu's and Ag's filled d levels too high, so such a compound's gap is typically 0.8 to 1.5 eV too narrow, and can close.", "With spin–orbit coupling a gap in r²SCAN is usually too narrow, so it needn't be nearer the real one than the gap without."], "caution": "Some of these results are doubtful; see the notes after them.", "structure": {"cell": {"a": 5.673, "b": 6.636, "c": 6.885, "alpha": 105.64, "beta": 109.56, "gamma": 99.34}, "sites": [["Ag", "1a", 0, 0, 0], ["Bi", "1a", 0.18, 0.5857, 0.072], ["Bi", "1a", 0.4304, 0.1922, 0.7336], ["Bi", "1a", 0.7499, 0.4104, 0.327], ["P", "1a", 0.3911, 0.6506, 0.6555], ["P", "1a", 0.8098, 0.9665, 0.4295], ["O", "1a", 0.2112, 0.6411, 0.4251], ["O", "1a", 0.2132, 0.5123, 0.7303], ["O", "1a", 0.3527, 0.3189, 0.064], ["O", "1a", 0.5036, 0.8876, 0.8157], ["O", "1a", 0.5965, 0.0818, 0.4408], ["O", "1a", 0.6054, 0.5406, 0.6436], ["O", "1a", 0.6696, 0.7254, 0.2754], ["O", "1a", 0.8249, 0.3502, 0.0138], ["O", "1a", 0.9751, 0.0839, 0.3334], ["O", "1a", 0.9912, 0.9746, 0.6555]], "relaxed_in": "r²SCAN", "starting_structure": "a guess, made by putting other elements into another crystal's structure, and relaxing or resizing it with learned potentials"}, "values": {"host_band_gap_eV": 5.06, "stable_charges": [1, -1], "transition_levels": [{"charges": "+1/-1", "above_valence_band_eV": 2.55, "below_conduction_band_eV": 2.51}]}, "ground_state": {"method": "r²SCAN", "program": "our DFT code", "energy_above_hull_meV_per_atom": 5, "magnetic_order": "none"}, "notes_on_the_results": {"notes": ["Charges from +1 to −1 were calculated, in a supercell of 80 atoms whose images lie 10.8 Å apart. There, at one mean-value k-point, away from Γ, VASP relaxed eleven defect structures with PBEsol, and then, with r²SCAN, the best at each charge that the defect held. A relaxation stops, often at its first step in the second functional, once it is predicted to gain under 4 meV more in the first or 8 meV in the second, and that gain is counted. One that runs out of steps may have up to 50 meV left. The size correction (after Kumagai and Oba) uses a static permittivity of 17 to 32 by axis. Of three sites it is on the one that is lowest at a charge of −1, by 0.74 and 0.81 eV in PBEsol. Its other charges were started only there, and on another site its levels may differ.", "As the Fermi level rises through the gap, the defect's charge goes from +1 to −1. (+1/−1) lies 2.55 eV above the valence-band top and 2.51 eV below the conduction-band bottom. It takes more than one electron at once (negative U), and there the charge 0 lies 0.34 eV higher.", "Counting from the valence-band top, the study from r²SCAN's energies, in HSE06's gap of 3.7 eV, has (+1/−1) at 1.45 eV. That puts (+1/−1) 2.27 eV below HSE06's conduction-band bottom.", "At a charge of −1, it has 5 O at 2.15 to 2.59 Å, where Bi had 5 O at 2.16 to 2.53 Å. At a charge of +1, it has 5 O at 1.99 to 2.12 Å, where Bi had 5 O at 2.16 to 2.53 Å, and lies 0.5 Å off the site.", "At a charge of 0, DD-RSH-CAM leaves a force of 1.0 eV/Å, net of any in the perfect cell, on an atom of a localised state that misses being stable by 0.34 eV, so that state might gain up to some tenths of an eV by relaxing."]}, "run_times": {"this_property": ["Our DFT code, r²SCAN DFPT permittivity and Born charges with their ground state (16 atoms, 80 k-points, further k-points of its own for the field's response): 28 s on 16 vCPUs (AMD EPYC).", "Our DFT code, RPA@r²SCAN dielectric matrix at one q-point with its ground state (16 atoms, 4 k-points, 943 empty bands, 150 eV screening cutoff): 30 s on 16 vCPUs (AMD EPYC).", "Our DFT code, DD-RSH-CAM single point (16 atoms, 48 k-points): 2.3 min on 16 vCPUs (AMD EPYC).", "Our DFT code, DD-RSH-CAM's screened stand-in single point with band energies (16 atoms, 48 k-points, bands at 3 k-points): 3.4 min on 16 vCPUs (AMD EPYC).", "Our DFT code, r²SCAN single point (16 atoms, 48 k-points): 19 s on 4 vCPUs (AMD EPYC).", "Our DFT code, HSE06 single point with band energies (16 atoms, 48 k-points, bands at 3 k-points): 3.0 min on 16 vCPUs (AMD EPYC).", "Our DFT code, r²SCAN single point with band energies (16 atoms, 100 k-points, bands at 4 k-points): 12 s on 16 vCPUs (AMD EPYC).", "Our DFT code, r²SCAN DFPT Γ-point phonons, permittivity and Born charges with their ground state (16 atoms, 80 k-points, further k-points of its own for the field's response): 92 s on 16 vCPUs (AMD EPYC).", "pydefect, finite-size charge corrections, 19 runs: 2 to 4 s each on 4 vCPUs, summing to 57 s.", "Its runs, timed or not, include those on the perfect crystal, and the semilocal search for the defect's structures."]}}